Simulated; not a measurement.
{"formula": "NaLi2CeI6", "space_group": "R3", "property": "effective masses", "method": {"name": "r²SCAN+U without spin–orbit coupling or phonons, as the bare bands' conductivity masses, averaged over each edge's carriers at 300 K", "program": "The DFT code and BoltzTraP2 26.3.1"}, "notes": ["A carrier's mass is the harmonic mean over directions.", "The distance to the next band is the least at one k-point, among the states within 0.1 eV of the edge.", "A density-of-states mass is that of one band with both spins which would hold as many carriers.", "Spin–orbit coupling on its heavy atoms can change the masses markedly.", "The moments are held in their order, which a real crystal may have lost at 300 K. Another order, even of nearly the same energy, can halve or double a heavy mass.", "Values are capped at 50 mₑ. A heavier mass is only rough, and the interpolation's noise can make it far too light.", "These masses can depend strongly on the U, and with the same U two codes differed by a quarter in one of our tests. Real carriers in such a crystal may hop as small polarons, which are left out.", "Coordinates of k are in the reciprocal axes of the conventional cell.", "The remaining notes are on the crystal's structure and ground state.", "In our tests on UO₂, CeO₂ and CeF₃, the gap in r²SCAN+U was about 1 to 3 eV too narrow (against the measured gaps in Chen and Kaltsoyannis, J. Phys. Chem. C 126, 11426, 2022; Lukens et al., Chemical Science, 2023; and Itoh et al., Journal of Luminescence, 2009).", "r²SCAN+U can choose the wrong magnetic order, or give one to a crystal that really has none."], "caution": "Some of these results are doubtful; see the notes after them.", "structure": {"cell": {"a": 7.742, "c": 21.355}, "sites": [["Na", "3a", 0, 0, 0], ["Li", "3a", 0, 0, 0.1907], ["Li", "3a", 0, 0, 0.6934], ["Ce", "3a", 0, 0, 0.5059], ["I", "9b", 0.0231, 0.3398, 0.766], ["I", "9b", 0.033, 0.6948, 0.2663]], "relaxed_in": "r²SCAN+U (U = 1 eV on Ce)", "starting_structure": "a calculated one from the Alexandria database"}, "values": {"electron_mass_mₑ": "over 50", "electron_masses_by_direction_mₑ": {"in the ab plane": "over 50", "along c": "over 50"}, "electron_density_of_states_mass_mₑ": 31, "effective_density_of_conduction_states_at_300_K_per_cm3": 4.3e+21, "conduction_bottom_at": "zone-boundary point k = (0.5, 0, 0.5)", "distance_to_the_next_conduction_band_of_its_spin_eV": 0.0, "distance_to_the_conduction_bottom_of_the_other_spin_eV": 0.87, "hole_mass_mₑ": "over 50", "hole_masses_by_direction_mₑ": {"in the ab plane": "over 50", "along c": "over 50"}, "hole_density_of_states_mass_mₑ": 22, "effective_density_of_valence_states_at_300_K_per_cm3": 2.6e+21, "valence_top_at": "zone-boundary point k = (0, 0.5, 1)", "distance_to_the_next_valence_band_of_its_spin_eV": 0.46, "distance_to_the_valence_top_of_the_other_spin_eV": 0.44}, "ground_state": {"method": "r²SCAN+U", "program": "dft", "energy_above_hull_meV_per_atom": 27, "magnetic_order": "ferromagnetic", "kind_of_order_is_decided_in_this_method": false}, "notes_on_the_results": {"notes": ["Electrons, whose edge lies at the zone-boundary point k = (0.5, 0, 0.5): 270 mₑ in the ab plane and 250 along c, with a harmonic mean of 270. Their density-of-states mass, that of one band with both spins which would hold as many carriers as all their valleys do, is 31.0 mₑ. At the edge's own wavevector, the next band of its spin lies 0.02 eV higher. Among the states within 0.1 eV of the edge, that vertical distance falls to zero. The other spin's edge lies about 0.87 eV higher.", "The valence band comes within 0.02 eV of its top at the zone-boundary point k = (0.5, 0, 0.5) too.", "Holes, whose edge lies at the zone-boundary point k = (0, 0.5, 1): 8900 mₑ in the ab plane and 63000 along c, with a harmonic mean of 12000. Their band comes within 0.02 eV of that edge at the zone-boundary point k = (0.5, 0, 0.5), where the gap counts as direct. Their density-of-states mass, that of one band with both spins which would hold as many carriers as all their valleys do, is 22.0 mₑ. At the edge's own wavevector, the next band of its spin lies 0.54 eV lower. Among the states within 0.1 eV of the edge, that vertical distance falls to about 0.46 eV. The other spin's edge lies about 0.44 eV lower.", "HSE06 puts the valence top at Γ, so the holes' masses may differ from these.", "The gap of these bands, 2.11 eV, is well under HSE06's, 4.13, so their edges may be other states than the real ones, or have other shapes.", "The conduction band may be cerium's 4f, which r²SCAN misplaces.", "A check of the slopes at some points suggests that the interpolation makes the electrons about 13% too heavy.", "The remaining notes are on the crystal's structure and ground state.", "The competing phase LiI in space group P6_3mc has its ions in tetrahedra, and isn't the usual form, which is rock salt.", "The magnetic order is undecided, since the lowest states are too close to rank with confidence. The spins lie 7.7 Å or more apart and hardly couple, so they would be paramagnetic at all but the lowest temperatures."], "on_the_method": {"known_error": "We have no test on magnets or on bands as narrow as its electrons' and holes', whose masses depend strongly on the functional and the U, and whose real carriers often hop as small polarons."}}, "run_times": {"this_property": ["r²SCAN+U single point with band energies, 4 runs (10 atoms, 100 k-points, spin-polarised): from 38 s (bands at 30 k-points) to 4.2 min (bands at 320 k-points) on 16 vCPUs (Intel Xeon), summing to 7.7 min.", "r²SCAN+U single point with band energies (10 atoms, 100 k-points, bands at 1 k-point, spin-polarised): 2.2 min on 4 vCPUs (Intel Xeon).", "BoltzTraP2, band interpolation and Boltzmann transport (10 atoms, 8 bands, 30 irreducible k-points): 3 s on 4 vCPUs (AMD EPYC).", "Together these used 2.2 vCPU-hours."]}}